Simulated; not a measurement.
{"material": "amorphous SiO₂/largely crystalline HfO₂ with an oxide layer of 50% Nb and 50% Zr, at 10.9×10¹⁴ cations/cm²", "family": "thinner and thicker dipole layers between amorphous silica and largely crystalline hafnia", "design": {"dopant": "Zr", "codopant": "Nb", "share": 50, "cations": 12}, "added_cations_1e14_per_cm2": {"Nb": 5.44, "Zr": 5.44}, "method": "Learned potentials made this structure. NEP89 quenched the two films, and PET-MAD relaxed them, and then, with every mass set to 25 u, melted the middle of the stack at 5000 K, held it at 3200 K for 4.5 ps, cooled it to 1400 K in 9 ps and then to 100 K, and relaxed it. r²SCAN at 500 eV (PAW, Γ point, dipole correction) then relaxed it for up to 12 steps, towards 0.12 eV/Å. Atoms tagged 0 stayed where the potentials put them, and those tagged 2 moved as one body. The undoped stacks' and crystalline oxides' values were calculated beforehand in the DFT code, with the same PAW files. A threshold shift is the vacuum step of a blank, which is the same stack with a layer of HfO₂, less this stack's. The blank's layer has as many cations as this one. What HSE06 adds to the blank is taken from a blank with eight. No cell was tested for whether bonds still join the silica to the hafnia.", "check_against_measurements": "At this dose the method failed its check. With La, Al and Y, mean shifts from the blank were 0.37 V off, where predicting no shift gives 0.29, though the three came out in the measured order. From the stack with no layer, which wasn't the check's zero, they were 0.20 V off. The measured values were interpolated or scaled from other doses, and the other elements and quantities are unchecked at this one. No measured shift was compared for Nb. No measured shift was compared for Zr.", "limits": "There is no silicon channel, gate metal or fixed charge, and the layer was put at the interface by hand. The potentials have no explicit long-range electrostatics. PET-MAD's energies favour large dipoles more than r²SCAN's do, so it probably exaggerates differences between layers. The slab's free faces can set its gap. The melt's height is fixed by an assumed volume for each oxide, which the added thickness mostly repeats.", "note": "This is one small glass. Its step scatters from glass to glass by 0.6 to 1.2 V, depending on the layer, so only the mean of many is a prediction. A state's shares are as the DFT code divides it among the atoms, and another division would give other shares.", "zero_of_the_shifts": "The blank only adds HfO₂ to HfO₂, which should shift nothing, yet its vacuum step lies 0.41 ± 0.05 V from that of the stack with no layer, for an unknown cause. So the zero of these shifts is unsure by about that much, and those from the blank were mostly more negative than the measured ones. This layer's mean shift is negative from the blank and positive from the stack with no layer, so the calculation doesn't show which way it moves a threshold.", "threshold_shift_of_all_cells_V": {"mean": -0.252, "standard_error": 0.07, "cells": 127, "mean_from_the_stack_with_no_layer": 0.148}, "r2SCAN": {"vacuum_step_hafnia_less_silica_eV": -0.934, "slab_gap_eV": 3.01, "highest_filled_state_shares": {"O": 0.95, "Si": 0.0, "Hf": 0.05, "Zr": 0.0, "Nb": 0.0}, "lowest_empty_state_shares": {"O": 0.31, "Si": 0.0, "Hf": 0.04, "Zr": 0.04, "Nb": 0.61}, "threshold_shift_V": -0.982, "largest_force_left_eV_per_angstrom": 0.089, "dopants": {"Nb": {"effective_coordination_number": 4.61, "oxygen_bond_angstrom": 1.912, "share_of_its_oxygens_on_Si": 0.07, "share_of_its_oxygens_on_Hf": 0.68}, "Zr": {"effective_coordination_number": 5.4, "oxygen_bond_angstrom": 2.081, "share_of_its_oxygens_on_Si": 0.28, "share_of_its_oxygens_on_Hf": 0.4}}, "Si_O_Si_bridges": 43, "oxygens_on_one_Si": 10, "O_O_bonds": 0}, "structure_from_the_learned_potentials": {"cell_angstrom": [10.5, 10.5, 31.0], "elements": "O Si Si Si O O O Si O O O Si Si O Si O Si Si Si O Si O O Si O O O Si Si O O O O O Si O O Si O O Si O O O O Si O O Si O O O O Si O Si O O O Si Si O O Si O O O O O O O O O O O O O O O Hf O O O Hf O O O Hf O O Hf O Hf O O O O Hf O O O Hf O O Hf O O Hf Hf Hf O O O Hf O Hf O O O O O Hf Hf Hf Hf O O O Hf Hf O O Hf O O O Hf Hf Hf O Hf O O O O O O O O O O Zr O O O O O Zr Zr O Nb O Zr O O O O O O O Zr O O Nb O Zr O O Nb Nb Nb Nb O", "tags": "001111000001101110010001101001100011101001111100110101001111100011011110122121111112121212212111211222211221211221212212121221111222122211212221111111111111111111111111111111111111111", "positions_angstrom": [[3.377, 3.662, 5.907], [4.443, 4.417, 6.891], [7.282, 6.693, 9.016], [1.423, 1.681, 13.229], [9.098, 8.372, 13.519], [9.276, 8.925, 17.954], [4.053, 10.207, 8.356], [3.452, 9.07, 7.353], [10.32, 10.194, 5.721], [0.429, 7.787, 7.004], [9.6, 4.135, 7.219], [4.382, 0.781, 12.336], [5.058, 10.218, 9.629], [0.727, 4.237, 5.264], [4.994, 5.393, 12.187], [2.71, 8.276, 11.538], [1.807, 7.018, 11.078], [1.226, 7.245, 8.353], [0.24, 4.218, 8.337], [4.923, 6.994, 12.14], [5.361, 7.169, 6.836], [0.87, 9.965, 8.176], [9.397, 2.346, 5.23], [7.781, 9.176, 13.092], [0.819, 1.305, 9.958], [4.699, 8.564, 6.449], [7.921, 3.391, 11.81], [9.644, 3.925, 5.632], [10.428, 0.563, 8.851], [0.313, 0.47, 13.341], [9.176, 10.407, 9.629], [4.219, 6.012, 6.768], [7.773, 5.666, 7.863], [6.551, 6.678, 5.844], [1.018, 2.774, 10.581], [4.838, 4.536, 10.83], [10.412, 3.726, 9.831], [0.819, 9.331, 6.676], [2.786, 4.178, 19.183], [2.749, 7.837, 8.191], [1.814, 3.294, 6.11], [8.184, 8.016, 9.279], [2.522, 3.269, 10.309], [6.531, 8.581, 13.961], [6.456, 5.024, 12.791], [4.286, 8.425, 11.748], [6.019, 4.172, 6.499], [0.948, 5.666, 8.449], [7.884, 9.489, 9.912], [6.636, 10.299, 9.233], [9.992, 1.498, 7.598], [9.149, 2.384, 14.181], [1.41, 1.772, 5.7], [3.519, 4.453, 9.888], [2.364, 9.515, 6.225], [7.235, 5.285, 6.354], [4.943, 8.775, 10.333], [4.528, 9.699, 12.723], [0.817, 7.605, 9.914], [7.766, 4.996, 11.708], [9.458, 0.765, 14.18], [4.112, 3.984, 8.416], [5.928, 7.349, 8.363], [10.37, 1.303, 6.016], [7.259, 5.775, 10.362], [0.802, 2.763, 12.168], [1.483, 3.366, 7.708], [7.556, 9.236, 11.49], [4.635, 0.865, 10.712], [8.988, 5.789, 12.345], [2.759, 5.859, 10.345], [8.346, 4.826, 5.237], [6.717, 1.665, 20.143], [3.387, 5.376, 23.952], [10.386, 0.125, 23.949], [4.142, 10.122, 15.94], [6.886, 7.903, 23.762], [3.461, 1.679, 20.033], [7.953, 4.209, 18.626], [3.379, 8.061, 21.6], [5.184, 6.773, 22.098], [6.954, 9.712, 20.128], [5.1, 1.48, 22.134], [10.387, 3.902, 25.338], [6.826, 1.233, 16.244], [8.635, 2.608, 25.71], [7.288, 4.654, 21.028], [1.637, 1.238, 24.232], [0.851, 2.095, 19.509], [5.136, 7.86, 25.718], [3.387, 3.9, 25.335], [10.349, 7.126, 20.029], [5.138, 1.237, 24.232], [2.279, 0.651, 18.027], [3.478, 6.606, 20.077], [8.654, 6.844, 21.993], [3.385, 2.649, 23.749], [5.127, 0.317, 20.429], [4.911, 3.935, 21.446], [1.64, 5.048, 25.769], [3.387, 0.122, 23.946], [8.637, 6.494, 24.249], [1.636, 2.608, 25.703], [1.502, 8.68, 18.04], [8.267, 10.359, 17.113], [8.637, 10.304, 25.766], [10.388, 5.378, 23.957], [1.429, 5.588, 20.303], [10.386, 9.157, 25.345], [1.694, 0.337, 20.345], [6.871, 7.016, 20.001], [5.137, 2.607, 25.704], [10.379, 2.653, 23.751], [5.455, 5.567, 20.407], [5.137, 5.047, 25.768], [10.355, 8.306, 21.683], [10.378, 7.904, 23.763], [8.634, 7.861, 25.724], [8.566, 9.4, 21.964], [6.885, 2.651, 23.75], [3.749, 7.456, 14.649], [8.636, 1.241, 24.235], [6.699, 2.889, 21.7], [5.139, 6.489, 24.246], [6.888, 3.9, 25.337], [1.839, 1.334, 22.061], [9.536, 0.199, 15.682], [6.403, 6.463, 15.893], [6.91, 8.172, 21.671], [3.387, 9.156, 25.341], [6.889, 5.376, 23.954], [1.638, 10.303, 25.763], [8.618, 5.834, 19.878], [5.136, 10.303, 25.764], [1.634, 7.861, 25.716], [8.639, 5.049, 25.77], [3.268, 9.388, 17.823], [3.163, 2.879, 21.708], [6.887, 9.155, 25.344], [10.256, 10.139, 20.39], [1.637, 6.49, 24.246], [6.888, 0.123, 23.949], [3.384, 7.901, 23.761], [5.278, 5.188, 18.471], [8.801, 1.116, 18.708], [1.438, 2.414, 14.655], [1.704, 9.247, 21.698], [2.862, 1.197, 12.713], [0.115, 7.502, 15.765], [10.19, 4.51, 19.95], [3.826, 4.851, 13.188], [7.089, 2.774, 13.579], [1.196, 6.547, 12.513], [6.72, 9.104, 16.639], [1.588, 6.82, 22.021], [1.865, 4.256, 21.676], [9.069, 5.227, 15.096], [10.024, 6.623, 13.82], [7.669, 4.842, 16.601], [8.997, 6.263, 17.828], [5.062, 1.07, 16.672], [3.966, 2.561, 17.068], [10.485, 3.63, 15.344], [8.049, 0.275, 13.486], [0.925, 3.327, 17.245], [9.024, 3.194, 16.672], [8.465, 1.598, 21.967], [4.256, 7.7, 17.254], [5.078, 0.222, 18.308], [6.689, 3.723, 15.231], [9.671, 3.04, 18.573], [3.426, 9.51, 19.899], [3.403, 5.11, 16.028], [5.627, 8.045, 15.588], [1.06, 5.286, 14.684], [3.523, 5.882, 17.897], [5.091, 9.265, 21.774], [5.442, 1.698, 13.154], [8.438, 0.352, 20.56], [2.363, 2.566, 18.242], [2.878, 5.85, 14.456], [0.017, 7.511, 17.567], [1.448, 6.116, 18.174]]}, "structure_after_r2SCAN": {"cell_angstrom": [10.5, 10.5, 31.0], "elements": "O Si Si Si O O O Si O O O Si Si O Si O Si Si Si O Si O O Si O O O Si Si O O O O O Si O O Si O O Si O O O O Si O O Si O O O O Si O Si O O O Si Si O O Si O O O O O O O O O O O O O O O Hf O O O Hf O O O Hf O O Hf O Hf O O O O Hf O O O Hf O O Hf O O Hf Hf Hf O O O Hf O Hf O O O O O Hf Hf Hf Hf O O O Hf Hf O O Hf O O O Hf Hf Hf O Hf O O O O O O O O O O Zr O O O O O Zr Zr O Nb O Zr O O O O O O O Zr O O Nb O Zr O O Nb Nb Nb Nb O", "tags": "001111000001101110010001101001100011101001111100110101001111100011011110122121111112121212212111211222211221211221212212121221111222122211212221111111111111111111111111111111111111111", "positions_angstrom": [[3.377, 3.662, 5.907], [4.443, 4.417, 6.891], [7.297, 6.71, 8.996], [1.489, 1.631, 13.183], [9.147, 8.306, 13.41], [9.366, 8.907, 17.832], [4.053, 10.207, 8.356], [3.452, 9.07, 7.353], [10.32, 10.194, 5.721], [0.429, 7.787, 7.004], [9.6, 4.135, 7.219], [4.45, 0.767, 12.302], [5.1, 10.218, 9.595], [0.727, 4.237, 5.264], [5.079, 5.388, 12.161], [2.765, 8.302, 11.48], [1.868, 7.032, 11.048], [1.226, 7.245, 8.353], [0.24, 4.218, 8.337], [4.966, 6.986, 12.096], [5.361, 7.169, 6.836], [0.87, 9.965, 8.176], [9.397, 2.346, 5.23], [7.831, 9.131, 13.026], [0.842, 1.311, 9.938], [4.699, 8.564, 6.449], [7.931, 3.357, 11.724], [9.644, 3.925, 5.632], [10.428, 0.563, 8.851], [0.394, 0.407, 13.27], [9.187, 10.42, 9.641], [4.219, 6.012, 6.768], [7.773, 5.666, 7.863], [6.551, 6.678, 5.844], [1.04, 2.774, 10.572], [4.881, 4.53, 10.81], [10.424, 3.723, 9.833], [0.819, 9.331, 6.676], [2.795, 4.156, 19.126], [2.749, 7.837, 8.191], [1.814, 3.294, 6.11], [8.214, 8.029, 9.214], [2.54, 3.293, 10.322], [6.595, 8.558, 13.919], [6.552, 5.053, 12.743], [4.339, 8.424, 11.714], [6.019, 4.172, 6.499], [0.948, 5.666, 8.449], [7.899, 9.486, 9.87], [6.665, 10.292, 9.163], [9.992, 1.498, 7.598], [9.232, 2.33, 14.102], [1.41, 1.772, 5.7], [3.548, 4.459, 9.887], [2.364, 9.515, 6.225], [7.235, 5.285, 6.354], [5.0, 8.779, 10.304], [4.588, 9.689, 12.696], [0.834, 7.604, 9.916], [7.835, 4.973, 11.646], [9.539, 0.711, 14.103], [4.112, 3.984, 8.416], [5.928, 7.349, 8.363], [10.37, 1.303, 6.016], [7.293, 5.808, 10.348], [0.835, 2.731, 12.16], [1.483, 3.366, 7.708], [7.551, 9.212, 11.435], [4.723, 0.868, 10.687], [9.117, 5.694, 12.246], [2.807, 5.878, 10.304], [8.346, 4.826, 5.237], [6.749, 1.656, 20.038], [3.386, 5.41, 23.834], [10.385, 0.159, 23.831], [4.212, 10.089, 15.833], [6.885, 7.937, 23.644], [3.489, 1.688, 19.901], [7.972, 4.194, 18.505], [3.385, 8.084, 21.485], [5.191, 6.796, 21.987], [6.975, 9.7, 20.006], [5.108, 1.492, 22.008], [10.386, 3.936, 25.22], [6.916, 1.212, 16.143], [8.634, 2.642, 25.591], [7.299, 4.646, 20.907], [1.636, 1.273, 24.114], [0.874, 2.1, 19.411], [5.135, 7.895, 25.599], [3.386, 3.935, 25.217], [10.35, 7.134, 19.912], [5.137, 1.272, 24.114], [2.252, 0.628, 17.956], [3.481, 6.609, 19.986], [8.658, 6.861, 21.871], [3.384, 2.684, 23.63], [5.142, 0.326, 20.314], [4.927, 3.939, 21.355], [1.64, 5.082, 25.651], [3.386, 0.157, 23.828], [8.636, 6.528, 24.131], [1.635, 2.642, 25.584], [1.602, 8.592, 17.902], [8.333, 10.341, 17.04], [8.636, 10.339, 25.648], [10.386, 5.412, 23.838], [1.418, 5.57, 20.228], [10.385, 9.192, 25.226], [1.696, 0.343, 20.228], [6.877, 7.006, 19.884], [5.136, 2.641, 25.586], [10.378, 2.688, 23.633], [5.46, 5.57, 20.327], [5.136, 5.081, 25.649], [10.367, 8.322, 21.567], [10.377, 7.939, 23.645], [8.633, 7.896, 25.606], [8.564, 9.416, 21.868], [6.884, 2.685, 23.631], [3.805, 7.433, 14.602], [8.635, 1.275, 24.116], [6.711, 2.889, 21.587], [5.138, 6.524, 24.127], [6.887, 3.934, 25.219], [1.858, 1.354, 21.935], [9.606, 0.164, 15.609], [6.458, 6.443, 15.852], [6.915, 8.182, 21.548], [3.386, 9.19, 25.223], [6.888, 5.41, 23.836], [1.637, 10.338, 25.645], [8.623, 5.833, 19.769], [5.135, 10.337, 25.646], [1.633, 7.896, 25.598], [8.638, 5.083, 25.652], [3.313, 9.415, 17.712], [3.171, 2.893, 21.583], [6.886, 9.19, 25.225], [10.265, 10.126, 20.285], [1.636, 6.525, 24.128], [6.887, 0.157, 23.831], [3.384, 7.935, 23.642], [5.241, 5.156, 18.408], [8.836, 1.101, 18.614], [1.508, 2.321, 14.63], [1.718, 9.264, 21.585], [2.927, 1.19, 12.639], [0.206, 7.441, 15.66], [10.186, 4.501, 19.874], [3.95, 4.816, 13.188], [7.184, 2.712, 13.516], [1.308, 6.547, 12.493], [6.762, 9.099, 16.597], [1.579, 6.845, 21.905], [1.876, 4.274, 21.612], [9.144, 5.186, 15.007], [10.099, 6.571, 13.746], [7.735, 4.815, 16.498], [9.036, 6.243, 17.72], [5.14, 1.055, 16.525], [3.986, 2.507, 16.94], [10.566, 3.581, 15.268], [8.128, 0.225, 13.412], [0.994, 3.333, 17.16], [9.088, 3.159, 16.583], [8.487, 1.622, 21.858], [4.329, 7.71, 17.205], [5.106, 0.258, 18.19], [6.752, 3.693, 15.128], [9.715, 3.026, 18.485], [3.45, 9.513, 19.789], [3.425, 5.11, 15.99], [5.68, 8.026, 15.548], [1.134, 5.201, 14.576], [3.531, 5.922, 17.845], [5.103, 9.283, 21.662], [5.5, 1.665, 13.149], [8.445, 0.352, 20.473], [2.434, 2.556, 18.141], [2.942, 5.824, 14.397], [0.07, 7.464, 17.466], [1.437, 6.052, 18.102]]}, "run_times": ["melt and quench of 2 cells with the learned potential PET-MAD, 64 runs (183 atoms): 2,606 to 5,944 s each on 4 vCPUs (AMD EPYC, Intel Xeon).", "r²SCAN relaxation, 127 runs (183 atoms): 111 to 763 s each on 16 vCPUs (AMD EPYC, Intel Xeon).", "HSE06 single point, 4 runs (183 atoms): 611 to 882 s each on 16 vCPUs (AMD EPYC, Intel Xeon)."]}